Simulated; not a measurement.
{"formula": "PaNpO4", "space_group": "R-3m", "property": "Bader charges", "method": {"name": "r²SCAN+U (U = 1 eV on Np), with Bader's analysis of the density", "program": "our DFT code", "known_error": "In our tests on over 100 crystals, our DFT code's and VASP's mean charges of an element differed by 0.01 e in the median, and by about 0.3 e at most, in perchlorates, where our DFT code's match a calculation with all the electrons."}, "notes": ["A Bader charge is not an oxidation state: in a salt it's usually smaller, and in an alloy it also counts how the atoms share the space.", "Our own script averages the atoms' charges, and gives any maximum of the density on a bond between two like atoms of a non-metal or metalloid to those atoms.", "The values leave out spin–orbit coupling.", "The remaining notes are on the crystal's structure and ground state.", "Few compounds of Pa have been made, so a missing competing phase is likelier than usual.", "The ground state's moments on neptunium are the spins alone, without the orbital moments that spin–orbit coupling brings. The real moments on neptunium, and their order, may be quite different, or they may vanish.", "The ground state's two gaps alone don't show whether spin–orbit coupling has inverted the bands.", "With spin–orbit coupling a gap in r²SCAN+U is usually too narrow, unless the bands are inverted, so it needn't be nearer the real one than the gap without.", "r²SCAN+U can choose the wrong magnetic order, or give one to a crystal that really has none."], "values": {"mean_charges_e": {"Pa": 2.95, "Np": 2.23, "O": -1.29}, "mean_basin_volumes_Å3": {"Pa": 15.1, "Np": 17.6, "O": 12.6}}, "structure": {"cell": {"a": 3.915, "c": 18.74}, "sites": [["Pa", "3a", 0, 0, 0], ["Np", "3b", 0, 0, 0.5], ["O", "6c", 0, 0, 0.1166], ["O", "6c", 0, 0, 0.3674]], "relaxed_in": "r²SCAN+U (U = 1 eV on Np)", "starting_structure": "a calculated one from the Alexandria database"}, "ground_state": {"method": "r²SCAN+U", "program": "our DFT code", "energy_above_hull_meV_per_atom": 0, "magnetic_order": "antiferromagnetic"}, "run_times": {"this_property": ["Our DFT code, r²SCAN+U single point with Bader charges (12 atoms, 256 k-points, spin-polarised): 36 s on 16 vCPUs (Intel Xeon)."]}}